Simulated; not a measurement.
{"formula": "Ca2ZrTiGe2O10", "space_group": "P-1", "property": "orbital make-up of the electronic states", "method": {"name": "r²SCAN, with Löwdin's projections of the states", "program": "our DFT code", "known_error": "In our tests on 61 crystals, our DFT code and VASP agreed within 0.05 eV on a centre and 1 point on a share nine times in ten, but another choice of orbitals often changes a share by 10 to 60% of itself, and typically moves a centre by 0.1 eV, or by 0.3 for an early metal's d and 0.7 for a metal's p."}, "notes": ["Our DFT code projects the states on free atoms' orbitals, made orthogonal by Löwdin's method, and our own script averages over energy, so counts and shares are approximate.", "A shell's centre is the mean energy of the middle 80% of its filled states, over all its element's atoms, and its marks are the means around their 10% and 90% points. Its count includes its share of the bonds, so a formally empty shell has one too.", "What a shell has below the lowest energy that is counted, as in the 2s bands of N, O and F, is left out, so its count can be short.", "Energies are from the valence-band top, and states are counted down to −12 eV, or −17 for Ge 4s. A shell may have gaps between its marks, so its centre is a mean and needn't be a level. Weight in a distant band can pull a mark far out, and the centre too.", "The shares of the highest filled and the lowest empty state are means over any states that are degenerate with them. Those within 0.3 eV can differ, since a flatter band nearby can outweigh that state.", "The rest of the states lies in shells that aren't named, such as most elements' outer s, or in no orbital, as between the atoms. Most metals' empty p shells aren't projected on, so their neighbours' counts and shares take in part of that weight.", "The empty d shell of Ca is projected on for the shares, and not for the counts.", "The d shell of Ca is wide enough to take in part of the neighbours' states, so its weight in the filled states can be too high.", "The remaining notes are on the crystal's structure and ground state.", "In a wide-gap oxide of Ti, V, Nb, Ta, Mo or W, the gap in r²SCAN is typically 0 to 15% below the measured edge of absorption, by our tests."], "values": {"filled_shells": {"Zr 4d": {"electrons_per_atom": 1.7, "centre_eV": -2.9, "lower_mark_eV": -4.9, "upper_mark_eV": -1.2}, "Ti 3d": {"electrons_per_atom": 1.9, "centre_eV": -2.78, "lower_mark_eV": -4.4, "upper_mark_eV": -0.9}, "Ge 4s": {"electrons_per_atom": 0.5, "centre_eV": -6.7, "lower_mark_eV": -6.9, "upper_mark_eV": -6.0}, "Ge 4p": {"electrons_per_atom": 1.0, "centre_eV": -3.9, "lower_mark_eV": -4.5, "upper_mark_eV": -2.3}, "O 2p": {"electrons_per_atom": 5.0, "centre_eV": -2.02, "lower_mark_eV": -4.5, "upper_mark_eV": -0.5}}, "shares_within_0.3_eV_of_the_valence_band_top_percent": {"O 2p": 95, "Ti 3d": 1, "Ca 3d": 1, "Zr 4d": 1, "the rest": 2}, "shares_within_0.3_eV_of_the_conduction_band_bottom_percent": {"Ti 3d": 83, "O 2p": 11, "Ge 4s": 1, "Ge 4p": 1, "Zr 4d": 1, "Ca 3d": 1, "the rest": 2}, "shares_of_the_highest_filled_state_percent": {"O 2p": 97, "Zr 4d": 1, "Ca 3d": 1, "the rest": 2}, "shares_of_the_lowest_empty_state_percent": {"Ti 3d": 79, "O 2p": 7, "Zr 4d": 4, "Ge 4s": 4, "Ge 4p": 1, "Ca 3d": 1, "the rest": 3}}, "structure": {"cell": {"a": 5.479, "b": 5.728, "c": 7.316, "alpha": 104.93, "beta": 101.63, "gamma": 107.1}, "sites": [["Ca", "2i", 0.3356, 0.6772, 0.7063], ["Zr", "1a", 0, 0, 0], ["Ti", "1b", 0, 0, 0.5], ["Ge", "2i", 0.3248, 0.6865, 0.2538], ["O", "2i", 0.0921, 0.9405, 0.7389], ["O", "2i", 0.0769, 0.6773, 0.3764], ["O", "2i", 0.2855, 0.3766, 0.1091], ["O", "2i", 0.3187, 0.8858, 0.1101], ["O", "2i", 0.3821, 0.2315, 0.55]], "relaxed_in": "r²SCAN", "starting_structure": "a calculated one from the Materials Project"}, "ground_state": {"method": "r²SCAN", "program": "our DFT code", "energy_above_hull_meV_per_atom": 5, "magnetic_order": "none"}, "run_times": {"this_property": ["Our DFT code, r²SCAN single point with density of states, 2 runs (16 atoms, 100 k-points, 1,089-point k-mesh for the density of states): 41 to 54 s each on 16 vCPUs (AMD EPYC).", "Of these, the runs added for the analysis of the shells (methods run: r²SCAN) used 11 vCPU-minutes.", "Of these, the runs added for the analysis of the band edges (methods run: r²SCAN) used 14 vCPU-minutes.", "A calculation may also rest on runs that weren't added for it."]}}